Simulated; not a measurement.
{"film": "amorphous In–Ga–Zn oxide (In:Ga:Zn = 10:1:1)", "defect": "two H in an oxygen vacancy", "method": "Plane-wave PAW DFT in VASP 6.6.1, with the potentials In_d, Ga_d_GW, Zn, O and H, at 450 eV, in a periodic amorphous cell of about 72 metal atoms, made self-consistent at the one k-point (¼, ¼, ¼). Each run begins with a rough one in PBEsol, which in a charged cell gives a BRMIX warning, as it starts from neutral atoms. Every run is a single point at a structure that r²SCAN relaxed in our DFT code, in a cell that a learned potential had quenched. A defect's structure is a minimum from a search about one site. It needn't be the lowest there, nor its charge the stable one. The cell has one defect for about 100 O, and a uniform background cancels any charge. Its O are matched to the perfect film's by the least movement, which also names any vacant site, and a distance from the defect is from the nearest of that site and its H. r²SCAN and LAK are meta-GGAs, and HSE06 is a screened hybrid. A shift is a core electron's binding energy, as XPS sees it, less its element's mean in the perfect cell. An initial-state shift has no hole, and is that of the depth of r²SCAN's 1s level, for the metals too. A shift with the hole comes from the cost in total energy of taking an electron from one atom's O 1s, In 3d, Ga 2p or Zn 2p shell and out of the cell, while the valence electrons relax, without spin, and the atoms and the other core electrons are held. That cost less the 1s level's depth is set against its mean over eight O, or two atoms of that metal, drawn at random from the perfect cell, and the difference is added to the initial-state shift. A defect's cell is aligned with the perfect one on the levels of the half of the atoms that lie furthest from the defect. The atoms described are any hydroxyl's O, the nearest metal to any H on metal and, where electrons are trapped, the nearby metal or pair of metals whose spheres gain most s electrons in r²SCAN. Beside an H, those must also match the metals that hold the electrons in our DFT code. If that leaves no O or no metal, the most changed one is added, which is that within 4 Å whose 1s level the defect moves most, up or down. In, Ga and Zn count as bonded to O within 2.65, 2.35 and 2.5 Å, and to H within 2.45, 2.2 and 2.25, and H to O within 1.3.", "film's_making": "The film is modelled by 7 cubic, periodic and stoichiometric cells of 177 atoms, with no surface and no hydrogen of their own. A learned potential cooled each from a melt, at 30 K/ps from 1,900 to 700 K, at no pressure. Most compositions were cooled more slowly, but those like this one then tend to crystallise. 1 more of this film's cells was dropped for beginning to crystallise. r²SCAN relaxed the cells to zero pressure, though a cube keeps a shear stress of about 1 GPa, and aged them: it put a vacancy (neutral, and +2) or a proton at each O, or a hydride beside each metal atom, relaxed, undid that and relaxed again, and kept any form that was over 0.04 eV lower with no O–O or metal–metal bond. A wider search can still find lower ones. A sputtered or ALD film isn't made so, and its structure may differ.", "known_errors": "An initial-state shift can have the wrong sign beside a defect: in our first 450 or so defects, r²SCAN's hole added 0.4 to 1.0 eV at a hydroxyl, and took 0.3 to 1.0 eV from a metal with trapped electrons, 0.2 ± 0.1 from a hydride's metal and 0.1 ± 0.2 from an O beside a vacancy. Beside a charged defect that was alone, with no free carriers, the shifts would be roughly 0.2 eV higher for each positive charge and lower for each negative one, which can be 100% of them, and that isn't added. The few drawn atoms leave the zero of the shifts with a hole unsure by about 0.04 eV, or 8% of a shift of 0.5 eV. In five defects' cells, a cutoff of 600 eV or four k-points moved r²SCAN's shifts by at most 0.01 eV, or 2% of their mean size. Between gases, such shifts were within about 5% of those of PySCF with all electrons, though each metal had only two or three gases. No larger cell was tried, and no second code has repeated a film.", "lab_check": "Against hydroxyls' measured O 1s shifts in eight crystalline hydroxides and oxyhydroxides, r²SCAN's were 14% (0.16 eV) off on average, mostly too small, which passes our bar of 25%. LAK's and HSE06's were 12% off. In amorphous InGaZnO₄, ZnGa₂O₄ and ZnAl₂O₄, seven separations of O 1s from a metal's line, less the same in that metal's own oxide, were 92% (0.23 eV) off in r²SCAN, which misses that bar, though the sources themselves scatter by 0.1 to 0.3 eV. The shifts of metal–metal bonds in GaSe and InSe had the right sign and were 33% too small, but are too few for a test. No shift at a vacancy or a hydride was checked.", "series": "XPS shifts: pairs of H in oxygen vacancies in amorphous In–Ga–Zn oxide (In:Ga:Zn = 10:1:1)", "cell": {"name": "cell 7, site 116", "atoms_with_no_defect": "In60 Ga6 Zn6 O105", "side_Å": 13.43, "film's_density_g/cm³": 6.57}, "charge": "+2", "hydrogen_is": "one H on metal and a hydroxyl", "metals_about_the_vacant_site_in_the_perfect_film": "In3Ga", "atoms_within_4_Å_of_the_defect_or_described_below,_by_their_numbers_in_this_cell,_xyz_in_Å": "the vacant site: -0.06 -0.29 0.16; H 176: 0.00 0.00 0.00; H 177: 3.02 -2.69 0.54; O 84: 3.64 -2.89 1.28; Ga 62: -0.47 1.30 0.92; O 87: 1.48 -2.28 -0.53; In 16: 1.08 -0.54 -1.72; In 32: -2.29 -0.70 -0.89; Zn 68: 2.81 -4.16 2.57; O 96: -2.43 1.05 0.15; O 81: 1.42 1.69 1.56; In 51: 0.13 -2.95 0.91; O 168: -1.01 -0.80 -2.48; In 24: 4.88 -1.10 -0.85; O 156: -1.77 -2.51 -0.02; O 74: -0.92 0.95 2.68; O 78: 4.54 -0.22 1.00; O 82: 4.29 -2.61 -2.15; In 5: 4.34 -1.29 2.82; In 2: 2.35 -3.32 -2.31; In 41: 5.61 -4.00 1.39; O 160: 0.75 1.34 -2.64; O 104: -0.65 3.04 0.33; O 75: 0.89 -4.01 2.61; O 139: -1.07 -2.17 2.71; O 122: 2.58 -5.87 1.45; O 130: 4.97 -5.23 -0.40; O 77: 3.06 0.27 -1.39; In 22: 3.13 1.32 0.46; O 120: 6.36 -2.82 -0.29; O 129: 3.21 -2.58 4.03; O 105: 1.91 -5.22 -1.69; O 124: 6.13 -2.35 2.57; Zn 71: -2.74 -2.52 1.72; In 31: 3.17 -6.39 -0.54; O 163: 4.51 -5.04 3.21", "about_this_form": ["The film doesn't go back once this defect is undone, so its changes include a lasting rearrangement."], "atoms": [{"line": "O 1s of atom 84", "is": "a hydroxyl's O", "neighbours_(and_how_many_O_each_metal_has)": "Zn at 2.00 Å (5 O), In at 2.26 Å (6 O), In at 2.33 Å (6 O); H at 0.979 Å", "from_the_defect_Å": 0.98, "in_the_perfect_film": "Zn at 1.91 Å (4 O), In at 2.13 Å (6 O), In at 2.21 Å (5 O), In at 2.50 Å (6 O)", "moved_from_there_Å": 0.31, "initial-state_shift_in_r²SCAN_eV": 0.76, "of_which_the_change_from_the_perfect_film_eV": 1.16, "shift_with_the_hole_eV": {"r²SCAN": 1.5, "LAK": 1.64, "HSE06": 1.5}}, {"line": "Ga 2p of atom 62", "is": "the nearest metal to an H on metal", "neighbours": "O at 1.85, 1.85, 2.03 and 2.12 Å; H at 1.66 Å; nearest metal In at 3.04 Å", "from_the_defect_Å": 1.66, "in_the_perfect_film": "O at 1.84, 1.85, 1.86, 2.01 and 2.21 Å; nearest metal In at 3.06 Å", "moved_from_there_Å": 0.13, "initial-state_shift_in_r²SCAN_eV": 0.31, "of_which_the_change_from_the_perfect_film_eV": 0.28, "shift_with_the_hole_eV": {"r²SCAN": 0.1, "LAK": 0.14, "HSE06": 0.09}}], "other_atoms_within_4_Å": {"columns": "the atom (and its neighbours), its distance from the defect in Å, its initial-state shift in r²SCAN, and the change in that from the perfect film, in eV", "rows": ["O 87 (In3) 1.93 0.48 0.65", "In 16 (5 O and 1 H, was 6 O) 2.10 0.26 0.48", "In 32 (4 O, was 5 O) 2.51 0.42 0.20", "Zn 68 (5 O, was 4 O) 2.52 -0.24 -0.28", "O 96 (In3Ga) 2.65 0.50 0.32", "O 81 (In3Ga) 2.70 0.11 0.06", "In 51 (5 O) 2.78 0.62 -0.20", "O 168 (In3Zn) 2.80 0.69 0.22", "In 24 (5 O, was 6 O) 2.81 0.09 0.15", "O 156 (In3Zn) 2.81 0.73 -0.05", "O 74 (In3Ga) 2.94 0.07 -0.02", "O 78 (In4) 2.94 0.29 0.19", "O 82 (In3) 2.98 0.02 0.14", "In 5 (6 O, was 5 O) 2.98 -0.20 0.13", "In 2 (5 O) 3.00 0.00 0.29", "In 41 (6 O) 3.02 -0.12 0.30", "O 160 (In2Zn) 3.05 -0.03 0.09", "O 104 (In2Ga) 3.12 -0.20 -0.03", "O 75 (In2GaZn) 3.26 0.49 -0.50", "O 139 (In2GaZn) 3.33 0.44 -0.15", "O 122 (In3Zn) 3.33 0.08 -0.18", "O 130 (In4) 3.33 -0.05 0.20", "O 77 (In4) 3.37 0.17 0.21", "In 22 (5 O) 3.43 -0.10 0.06", "O 120 (In4) 3.44 -0.08 0.13", "O 129 (In3Zn) 3.49 0.04 -0.23", "O 105 (In3) 3.55 -0.10 0.12", "O 124 (In3) 3.73 -0.48 0.18", "Zn 71 (4 O) 3.82 0.22 -0.12", "In 31 (5 O, was 6 O) 3.85 -0.20 0.09", "O 163 (In3Zn, was In4) 3.85 0.09 0.10"]}, "initial-state_shifts_in_r²SCAN_of_the_cell's_103_O_other_than_a_hydroxyl's": {"mean_change_from_the_perfect_film_of_the_20_within_4_Å_eV": 0.07, "greatest_eV": {"here": 0.73, "at_the_same_sites_in_the_perfect_film": 0.99}, "number_over_+0.8_eV": {"here": 0, "at_the_same_sites_in_the_perfect_film": 1}}, "rough_addition_to_the_shifts_beside_the_defect_if_it_were_alone,_with_no_background_or_free_carriers,_as_a_point_charge_in_the_film's_calculated_static_permittivity_eV": 0.35, "mean_seconds_for_one_hole_on_16_vCPUs,_with_the_last_two_starting_from_r²SCAN's_orbitals": {"the start in PBEsol": 244, "r²SCAN": 374, "LAK": 705, "HSE06": 2686}, "run_times": ["r²SCAN ground state, with core levels and field gradients, in VASP, 2 runs (177 to 178 atoms): 600 to 959 s each on 16 vCPUs (AMD EPYC, Intel Xeon).", "single points with a core hole in r²SCAN, then LAK, then HSE06, in VASP, 2 runs (178 atoms): 3,721 to 4,299 s each on 16 vCPUs (AMD EPYC, Intel Xeon).", "LAK ground state, with core levels and field gradients, in VASP (178 atoms): 1,403 s on 16 vCPUs (AMD EPYC).", "HSE06 ground state, with core levels and field gradients, in VASP (178 atoms): 3,842 s on 16 vCPUs (AMD EPYC)."]}